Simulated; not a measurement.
{"formula": "LiEuPSe4", "space_group": "Ama2", "property": "a calculation that gave no result", "of": {"calculation": "the electrons' response", "settings": {"functional": "hse06"}}, "method": {"name": "the electrons' response in HSE06, for the crystal as relaxed in r²SCAN+rVV10", "program": "dft"}, "notes": ["The remaining notes are on the crystal's structure and ground state.", "A real form can lie above another if it is made at high pressure or temperature. DFT can also misrank two forms, as r²SCAN puts rutile above anatase, and hcp Co above bcc.", "r²SCAN can make the volume of a compound of divalent Eu 5% too small.", "r²SCAN puts europium's filled 4f states too high, so the real gap may be much wider than r²SCAN's.", "r²SCAN+rVV10 can choose the wrong magnetic order, or give one to a crystal that really has none."], "caution": "The crystal's structure or ground state is in some doubt; see the notes after the results.", "structure": {"cell": {"a": 9.753, "b": 9.846, "c": 7.33}, "sites": [["Li", "4a", 0, 0, 0], ["Eu", "4a", 0, 0, 0.4737], ["P", "4b", 0.25, 0.2098, 0.9853], ["Se", "4b", 0.25, 0.0233, 0.1617], ["Se", "4b", 0.25, 0.3912, 0.1626], ["Se", "8c", 0.0594, 0.2091, 0.8185]], "relaxed_in": "r²SCAN+rVV10", "starting_structure": "a calculated one from the Materials Project"}, "ground_state": {"method": "r²SCAN+rVV10", "program": "dft", "energy_above_hull_meV_per_atom": 70, "magnetic_order": "antiferromagnetic"}, "notes_on_the_results": {"notes": ["It was stopped before it finished.", "The remaining notes are on the crystal's structure and ground state.", "Another structure of this formula, one built by analogy with a form of LiEuPS₄, in space group I4_1/acd, lies 42 meV per atom below the crystal."]}, "run_times": {"this_calculation": ["HSE06 single point (28 atoms, 3×3×3 k-mesh, spin-polarised): 35 min on 16 vCPUs (AMD EPYC).", "HSE06 DFPT permittivity and Born charges with their ground state, unfinished (28 atoms, 3×3×3 k-mesh, spin-polarised): 6.2 h on 32 vCPUs (AMD EPYC).", "Together these used 209 vCPU-hours."]}}